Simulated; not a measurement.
{"material": "amorphous Si₆₀N₄₀ at 2.742 g/cm³", "nominal_atomic_percent": {"N": 40.0, "Si": 60.0}, "how_its_cells_were_made": "Learned potentials (NEPs) cooled 6 melts of about 100 atoms (starting temperature 3200 to 3600 K) at 5.8 to 89 K/ps, at the stated density. Of several coolings of each, the amorphous one of lowest energy was annealed by the learned potential PET-MAD. The amorphous ones were 6 from NEP89. VASP, in r²SCAN+rVV10 without spin, then relaxed each glass's atoms at 0 K. Springs hindered gas molecules from forming while it was hot. The density is an input. So fast a quench leaves far more dangling bonds than a real film has, and the composition may really crystallise or unmix.", "cells": 6, "density": {"method": "It's an input.", "g_per_cm3": 2.74}, "pressure": {"method": "The static pressure at that density, in r²SCAN+rVV10 by our DFT code.", "known_error": "It was within 1.5 GPa of VASP's in 19 films. It depends on the quench, and isn't a prediction of a deposited film's stress.", "gpa": -1.0}, "thermal_conductivity": {"method": "Calculated by the harmonic theory of Allen and Feldman, in r²SCAN+rVV10 without spin, by our plane-wave PAW DFT code. That relaxed each cell's atoms again at its volume, to 0.003 eV/Å, and found its force constants by perturbation theory, at 500 eV and the k-point (¼, ¼, ¼). They were interpolated to 4×4×4 wavevectors. The long-ranged forces of the Born charges are left out in every cell, and the levels there are smeared by 0.05 eV. A mode's diffusivity sums its couplings to the others by the heat flux, and we gave that sum's delta function a Gaussian's standard deviation of 1.4 to 1.5 meV, which is four spacings of the lower half of the modes. The modes have Bose–Einstein statistics, and the structure is frozen at every temperature. Anharmonicity, the long free paths of sound waves, any electrons' heat and a film's interfaces are left out.", "known_error": "It failed its check, and can read far too low. For 17 films of silicon nitride, silicon and carbon at room temperature, it gave a median 0.7 of the measured value, and 0.4 to 1.0 for eight in ten. It told them apart no better than one constant does. Hydrogenated silicon came out at a third of the measured value, and a bulk diamond-like carbon at under a tenth. Three carbon films read 0.8 to 1.5 at room temperature, and 0.4 to 0.9 at 100 K.", "numerical_tests": "In tests on ten networks' cells, more k-points moved the value at 300 K by 1% or less, and the Born charges' forces by up to 3%. Twice the atoms raised silicon's by 11%. VASP's force constants, with our own sum, agreed within about 1% in one cell.", "cautions": ["Some of these results are doubtful; see the notes after them."], "at_300_k_w_per_m_k": 1.06, "its_standard_error_over_the_cells": 0.01, "by_cell_at_300_k_w_per_m_k": {"1": 1.1, "2": 1.09, "3": 1.05, "4": 1.05, "5": 1.08, "6": 1.02}, "thermal_diffusivity_at_300_k_mm2_per_s": 0.549, "by_temperature_w_per_m_k": {"100 K": 0.479, "150 K": 0.72, "200 K": 0.882, "250 K": 0.99, "300 K": 1.06, "400 K": 1.16, "500 K": 1.21, "600 K": 1.24}, "notes_on_the_results": {"cautions": ["In every cell, halving or doubling the Gaussian changes the value at 100 K by 14 to 21%.", "Cell 1: Its response to a field was very uneven, or off by over 10% by the program's estimate, so it was run again without the field.", "Cell 2: Its response to a field was very uneven, or off by over 10% by the program's estimate, so it was run again without the field."]}}, "minimum_thermal_conductivity": {"method": "Cahill and Pohl's formula, for comparison, with the speeds of sound from Voigt's averages of VASP's r²SCAN+rVV10 elastic constants. For those a learned potential proposed how the ions follow a strain.", "known_error": "For 17 films, the value at 300 K was a median 0.75 of the measured one, and 0.55 to 1.5 for eight in ten. It told them apart no better than one constant does.", "longitudinal_and_transverse_speeds_km_per_s": [9.23, 5.36], "at_300_k_w_per_m_k": 1.4, "at_high_temperature_w_per_m_k": 1.9}, "thermodynamics": {"method": "Our harmonic sums over the same r²SCAN+rVV10 modes of our DFT code, at constant volume.", "known_error": "They weren't checked against measurements. They leave out anharmonicity, expansion, the glass transition and the configurational entropy.", "heat_capacity_j_per_g_k": {"100 K": 0.204, "150 K": 0.366, "200 K": 0.504, "250 K": 0.617, "300 K": 0.707, "400 K": 0.835, "500 K": 0.914, "600 K": 0.965}, "vibrational_entropy_at_300_k_j_per_k_and_mole_of_atoms": 13.0, "zero_point_energy_mev_per_atom": 93.1}, "vibrations": {"method": "Our sums over the same harmonic r²SCAN+rVV10 modes and Allen–Feldman diffusivities of our DFT code, with the cells pooled. A participation ratio is 1 where all atoms share a mode's energy equally.", "known_error": "They weren't checked against measurements. In four cells of various glasses, VASP's wavenumbers agreed within about 5 cm⁻¹ (root mean square). So small a cell describes the lowest band poorly, and overstates a localised mode's participation ratio.", "columns": ["per cent of the modes", "their mean diffusivity in mm²/s", "per cent of the conductivity at 300 K", "their mean participation ratio at Γ"], "by_wavenumber_per_cm": {"0 to 100": [1.4, 2.546, 10.1, 0.16], "100 to 200": [11.5, 0.841, 26.4, 0.39], "200 to 300": [14.2, 0.711, 25.7, 0.51], "300 to 400": [16.1, 0.566, 20.8, 0.49], "400 to 500": [14.8, 0.335, 9.9, 0.42], "500 to 600": [9.5, 0.232, 3.7, 0.3], "600 to 700": [6.7, 0.179, 1.7, 0.25], "700 to 800": [5.1, 0.044, 0.2, 0.08], "800 to 900": [9.9, 0.105, 0.9, 0.16], "900 to 1000": [8.1, 0.116, 0.6, 0.16], "1000 to 1100": [2.6, 0.076, 0.1, 0.11], "1100 to 1200": [0.2, 0.001, 0.0, 0.02]}}, "run_times": ["r²SCAN+rVV10 relaxation, perturbation theory with a field and Allen–Feldman sums in our DFT code, 2 runs (100 atoms): 742 to 784 s each on 16 vCPUs (AMD EPYC).", "r²SCAN+rVV10 relaxation, perturbation theory and Allen–Feldman sums in our DFT code, 6 runs (100 atoms): 382 to 985 s each on 16 vCPUs (AMD EPYC)."]}